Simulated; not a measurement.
{"formula": "Cd2GeSiAs4", "space_group": "I-4", "property": "Seebeck coefficient against doping and temperature", "of": {"carriers": "holes"}, "method": {"name": "Boltzmann equation at a constant relaxation time, on HSE06's bands with spin–orbit coupling, as our own script fitted them to its levels and r²SCAN's", "program": "The DFT code and BoltzTraP2 26.3.1", "known_error": "In our tests on 16 doped crystals with gaps under 1 eV in r²SCAN, it missed 66 measured coefficients by 20 μV/K in the median, and nine in ten by under 70."}, "notes": ["BoltzTraP2 interpolated the bands from 243 k-points that symmetry leaves distinct, and misses further points near the edges by about 2 meV.", "Each mass is that of one parabolic band with as many holes and the same conductivity or Seebeck coefficient.", "The values without an axis are for grains of all orientations side by side.", "While one sign of carrier conducts, the coefficient depends on how the relaxation time changes with energy, and not on its length. The second set of values has scattering in proportion to the density of states, which in doped crystals missed measurements by more, nearly always falling short, and sometimes had the wrong sign.", "Doping only moves the Fermi level in the static crystal's bands, which is crude at 10²¹ per cm³. Phonon drag and polarons are left out, and whether the crystal can be so doped or so heated isn't calculated."], "caution": "Some of these results are doubtful; see the notes after them.", "values": {"net_doping_per_cm3": [1e+18, 1e+19, 1e+20, 1e+21], "seebeck_coefficient_microvolt_per_K": {"300 K": [355, 190, 96, 41], "600 K": [519, 330, 180, 79], "900 K": [615, 423, 246, 112]}, "seebeck_coefficient_with_scattering_by_density_of_states_microvolt_per_K": {"300 K": [251, 88, 20, 3], "600 K": [382, 194, 62, 9], "900 K": [418, 277, 113, 21]}, "seebeck_coefficient_by_axis_microvolt_per_K": {"a": {"300 K": [391, 218, 101, 40], "600 K": [540, 347, 184, 79], "900 K": [623, 430, 248, 112]}, "c": {"300 K": [324, 159, 88, 42], "600 K": [491, 304, 174, 79], "900 K": [601, 410, 241, 111]}}, "conductivity_over_relaxation_time_1e18_per_ohm_m_s": {"300 K": [0.097, 0.86, 6.5, 46], "600 K": [0.071, 0.69, 6.0, 43], "900 K": [0.058, 0.57, 5.3, 39]}, "conductivity_over_relaxation_time_by_axis_1e18_per_ohm_m_s": {"a": {"300 K": [0.068, 0.68, 6.4, 44], "600 K": [0.063, 0.62, 5.8, 42], "900 K": [0.054, 0.54, 5.1, 38]}, "c": {"300 K": [0.16, 1.2, 6.6, 50], "600 K": [0.088, 0.83, 6.3, 47], "900 K": [0.065, 0.63, 5.6, 42]}}, "undoped_seebeck_coefficient_microvolt_per_K": {"600 K": -558, "900 K": -380}, "undoped_seebeck_coefficient_with_scattering_by_density_of_states_microvolt_per_K": {"600 K": -845, "900 K": -560}, "undoped_seebeck_coefficient_by_axis_microvolt_per_K": {"a": {"600 K": -588, "900 K": -391}, "c": {"600 K": -507, "900 K": -359}}, "undoped_conductivity_over_relaxation_time_1e18_per_ohm_m_s": {"600 K": 0.00013, "900 K": 0.0069}, "undoped_conductivity_over_relaxation_time_by_axis_1e18_per_ohm_m_s": {"a": {"600 K": 0.00012, "900 K": 0.0067}, "c": {"600 K": 0.00014, "900 K": 0.0073}}, "undoped_carriers_of_each_sign_per_cm3": {"600 K": 320000000000000.0, "900 K": 2.1e+16}, "fermi_level_below_the_valence_band_top_eV": {"300 K": [-0.04, 0.04, 0.15, 0.38], "600 K": [-0.16, -0.03, 0.12, 0.36], "900 K": [-0.32, -0.13, 0.06, 0.33]}, "conductivity_mass_in_electron_masses": {"300 K": [0.29, 0.33, 0.43, 0.61], "600 K": [0.39, 0.41, 0.47, 0.65], "900 K": [0.49, 0.5, 0.53, 0.72]}, "seebeck_mass_in_electron_masses": {"300 K": [0.34, 0.41, 0.74, 1.4], "600 K": [0.61, 0.65, 0.87, 1.4], "900 K": [0.88, 0.89, 1.0, 1.4]}, "highest_power_factor_over_relaxation_time_1e10_W_per_m_K2_s": {"300 K": 8.2, "600 K": 28, "900 K": 50}, "doping_at_that_power_factor_per_cm3": {"300 K": 4e+20, "600 K": 7e+20, "900 K": 7e+20}, "seebeck_coefficient_at_that_power_factor_microvolt_per_K": {"300 K": 62, "600 K": 95, "900 K": 127}, "with_a_coefficient_of_at_least_100_microvolt_per_K": {"highest_power_factor_over_relaxation_time_1e10_W_per_m_K2_s": {"300 K": 5.7, "600 K": 28}, "doping_at_that_power_factor_per_cm3": {"300 K": 9e+19, "600 K": 6e+20}, "seebeck_coefficient_at_that_power_factor_microvolt_per_K": {"300 K": 100, "600 K": 101}}, "gap_of_these_bands_eV": 1.01}, "structure": {"cell": {"a": 5.927, "c": 11.061}, "sites": [["Cd", "2a", 0, 0, 0], ["Cd", "2c", 0, 0.5, 0.25], ["Ge", "2b", 0, 0, 0.5], ["Si", "2d", 0, 0.5, 0.75], ["As", "8g", 0.2158, 0.2557, 0.6278]], "relaxed_in": "r²SCAN+rVV10", "starting_structure": "a calculated one from the Open Quantum Materials Database"}, "ground_state": {"method": "r²SCAN+rVV10", "program": "dft", "energy_above_hull_meV_per_atom": 0, "magnetic_order": "none"}, "notes_on_the_results": {"notes": ["The bands are r²SCAN's, corrected by a fit to HSE06's own levels at 39 k-points. Near the edges the fit misses a point that is left out of it by about 3 meV, on average.", "The bands have a gap of 1.01 eV, against a gap of 0.62 eV in r²SCAN with spin–orbit coupling.", "Within 0.3 eV of their top, the valence bands have maxima at Γ (one valley) and at Γ (one valley, 0.19 eV lower).", "The undoped values hang on the gap, and the coefficient above all on the assumption that electrons and holes have the same relaxation time. At 600 and 900 K they hold only for a perfect crystal, since a real one's defects can outnumber so few carriers. At 600 K the coefficient can be tens of μV/K off, since the sums count no state over 18 kT from the Fermi level. At 300 K the gap is too wide for the sums to give them.", "The highest power factor is sought among the dopings of 10¹⁷ to 10²¹ per cm³ that give the coefficient the carriers' own sign, and leave the Fermi level within 0.5 eV of the gap. At 300 and 600 K its coefficient is under 100 μV/K in size, so the carriers' own conduction of heat would leave a poor thermoelectric.", "The remaining notes are on the crystal's structure and ground state.", "At its size, the gap in r²SCAN+rVV10 is typically 20 to 40% too narrow, by our tests, and can be under half the real one."]}, "run_times": {"this_property": ["r²SCAN single point, 2 runs (8 atoms): 8 s (4×4×4 k-mesh) and 16 s (200 k-points) on 4 vCPUs (AMD EPYC).", "r²SCAN single point with band energies, 2 runs (8 atoms, 128 k-points): 13 s (bands at 3 k-points) and 30 s (bands at 97 k-points) on 4 vCPUs (AMD EPYC).", "r²SCAN+SOC single point with band energies, 7 runs (8 atoms, 5×5×5 k-mesh): from 13 s (bands at 5 k-points) to 41 s (bands at 106 k-points) on 16 vCPUs (AMD EPYC), summing to 2.8 min.", "Gaussian-process model of a hybrid's correction to the bands, 3 runs: 2 s each on 4 vCPUs (AMD EPYC), summing to 6 s.", "HSE06+SOC single point with band energies, 2 runs (8 atoms, 16 k-points, light settings): 2.9 min (bands at 15 k-points) and 3.7 min (bands at 19 k-points) on 16 vCPUs (AMD EPYC).", "BoltzTraP2, band interpolation and Boltzmann transport (8 atoms, 12 bands, 243 irreducible k-points): 13 s on 4 vCPUs (AMD EPYC).", "BoltzTraP2, band interpolation and search for valleys (8 atoms, 12 bands, 243 irreducible k-points): 9 s on 4 vCPUs (AMD EPYC).", "Together these used 2.6 vCPU-hours."]}}